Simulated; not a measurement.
{"formula": "Sr2Ca2Ag15", "space_group": "R-3m", "property": "orbital make-up of the electronic states", "method": {"name": "r²SCAN, with Löwdin's projections of the states", "program": "our DFT code", "known_error": "In our tests on 61 crystals, our DFT code and VASP agreed within 0.05 eV on a centre and 1 point on a share nine times in ten, but another choice of orbitals often changes a share by 10 to 60% of itself, and typically moves a centre by 0.1 eV, or by 0.3 for an early metal's d and 0.7 for a metal's p."}, "notes": ["Our DFT code projects the states on free atoms' orbitals, made orthogonal by Löwdin's method, and our own script averages over energy, so counts and shares are approximate.", "A shell's centre is the mean energy of the middle 80% of its filled states, over all its element's atoms, and its marks are the means around their 10% and 90% points. Its count includes its share of the bonds, so a formally empty shell has one too.", "Energies are from the Fermi level, and states are counted down to −12 eV. A shell may have gaps between its marks, so its centre is a mean and needn't be a level. Weight in a distant band can pull a mark far out, and the centre too.", "Densities of states are of both spins, and are converged to about 5%, except beside narrow peaks and in dips. Those at the Fermi level are averaged over about 0.1 eV, so beside a steep edge they take in its tail.", "The empty d shells of Sr and Ca are projected on for the shares, and not for the counts.", "The d shells of Sr and Ca are wide enough to take in part of the neighbours' states, so their weight at the Fermi level can be too high."], "caution": "Some of these results are doubtful; see the notes after them.", "structure": {"cell": {"a": 9.75, "c": 14.62}, "sites": [["Sr", "6c", 0, 0, 0.3547], ["Ca", "6c", 0, 0, 0.1063], ["Ag", "9d", 0.5, 0, 0.5], ["Ag", "18f", 0.3009, 0, 0], ["Ag", "18h", 0.1636, 0.8364, 0.4848]], "relaxed_in": "r²SCAN", "starting_structure": "a calculated one from the Alexandria database"}, "values": {"filled_shells": {"Ag 4d": {"electrons_per_atom": 9.9, "centre_eV": -4.94, "lower_mark_eV": -6.1, "upper_mark_eV": -3.8}}, "states_at_the_fermi_level_per_eV_per_atom": 0.38, "mean_states_per_eV_per_atom_in_ranges_from_the_fermi_level": {"−1.5 to 0 eV": 0.29, "−0.3 to 0 eV": 0.36, "0 to 0.3 eV": 0.37, "0 to 1.5 eV": 0.44}, "shares_at_the_fermi_level_percent": {"Sr 4d": 17, "Ca 3d": 14, "Ag 4d": 9, "the rest": 60}, "states_at_the_fermi_level_per_eV_per_atom_of_its_element": {"Sr 4d": 0.62, "Ca 3d": 0.49, "Ag 4d": 0.043}}, "ground_state": {"method": "r²SCAN", "program": "our DFT code", "energy_above_hull_meV_per_atom": 56, "magnetic_order": "none"}, "notes_on_the_results": {"notes": ["Within 1.5 eV of the Fermi level the density of states, per eV and atom and averaged over about 0.1 eV, is highest (0.53) at +1.35 eV. Within 1.5 eV of the Fermi level it is lowest (0.24) at −1.30 eV.", "The rest of the states lies in shells that aren't named, such as most elements' outer s, or in no orbital, as between the atoms. At the Fermi level it is so large that the named shells are a poor description. Most metals' empty p shells aren't projected on, so their neighbours' counts and shares take in part of that weight."]}, "run_times": {"this_property": ["Our DFT code, r²SCAN single point with density of states, 2 runs (19 atoms, 5×5×5 k-mesh, 9×9×9 k-mesh for the density of states): 87 to 96 s each on 16 vCPUs (Intel Xeon).", "Of these, the runs added for the analysis of the shells (methods run: r²SCAN) used 23 vCPU-minutes.", "Of these, the runs added for the analysis of the Fermi level (methods run: r²SCAN) used 26 vCPU-minutes.", "A calculation may also rest on runs that weren't added for it."]}}